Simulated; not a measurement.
{"formula": "Pb6B10O21", "space_group": "P-1", "property": "point defect", "of": {"defect": "O vacancy", "site": ["O", "2i", 0.3519, 0.4227, 0.2002]}, "method": {"name": "r²SCAN supercell at one k-point, searched from several starting structures in PBEsol, corrected for its size, and set against HSE06's band edges", "program": "VASP 6.6.1, with our DFT code for the band edges and the permittivity, and pydefect 0.10.1 for the correction", "known_error": "Seven anion vacancies' levels were 0.6 eV from measured ones on average; formation energies were 0.5 eV off for Schottky and Frenkel pairs, nearly all in halides, and a like calculation of neutral oxygen vacancies was 0.8 eV off."}, "notes": ["In such a compound of Pb, HSE06's gap may be too wide as well as too narrow, and the levels' depths err with it. The edges' error also passes into the formation energies of charged states, and of those with a shallow or localised carrier.", "The remaining notes are on the crystal's structure and ground state.", "The gap in r²SCAN is typically 20 to 30% too narrow, by our tests.", "With spin–orbit coupling a gap in r²SCAN is usually too narrow, so it needn't be nearer the real one than the gap without."], "caution": "Some of these results are doubtful; see the notes after them.", "values": {"host_band_gap_eV": 4.36, "stable_charges": [2, 0], "further_charges_may_be_stable": true, "transition_levels": [{"charges": "+2/0", "above_valence_band_eV": 3.05, "below_conduction_band_eV": 1.31}], "formation_energy_with_fermi_level_at_valence_band_top_eV": {"+2": -2.81, "0": 3.3}, "formation_energy_with_fermi_level_in_mid_gap_eV": 1.56, "growth_for_these_energies": {"favours_the_defect": "most", "chemical_potentials_from_elements_at_0_K_eV": {"O": -2.64}, "in_equilibrium_with": ["elemental Pb", "solid Pb₂B₂O₅ from the Materials Project", "solid PbB₄O₇ from the Materials Project"]}, "opposite_growth": {"chemical_potentials_from_elements_at_0_K_eV": {"O": -1.1}, "in_equilibrium_with": ["O₂ gas at 1000 K and 1 bar"], "adds_to_formation_energy_eV": 1.54}}, "structure": {"cell": {"a": 6.848, "b": 7.007, "c": 11.185, "alpha": 82.92, "beta": 78.3, "gamma": 61.16}, "sites": [["Pb", "2i", 0.0344, 0.7608, 0.5898], ["Pb", "2i", 0.241, 0.2638, 0.064], ["Pb", "2i", 0.3438, 0.1433, 0.6986], ["B", "2i", 0.1674, 0.5344, 0.2979], ["B", "2i", 0.2179, 0.869, 0.9451], ["B", "2i", 0.2768, 0.8255, 0.2415], ["B", "2i", 0.4444, 0.5672, 0.796], ["B", "2i", 0.4727, 0.3291, 0.4272], ["O", "1a", 0, 0, 0], ["O", "2i", 0.0312, 0.4816, 0.7112], ["O", "2i", 0.1135, 0.7674, 0.2938], ["O", "2i", 0.2328, 0.0375, 0.2379], ["O", "2i", 0.2455, 0.4286, 0.4179], ["O", "2i", 0.2604, 0.6828, 0.8919], ["O", "2i", 0.3519, 0.4227, 0.2002], ["O", "2i", 0.3717, 0.6641, 0.6739], ["O", "2i", 0.3737, 0.9359, 0.9455], ["O", "2i", 0.4475, 0.7778, 0.471], ["O", "2i", 0.4989, 0.6697, 0.2001]], "relaxed_in": "r²SCAN", "starting_structure": "a measured one from the Crystallography Open Database"}, "ground_state": {"method": "r²SCAN", "program": "our DFT code", "energy_above_hull_meV_per_atom": 1, "magnetic_order": "none"}, "notes_on_the_results": {"notes": ["Charges from +2 to 0 were calculated, in a supercell of 111 atoms whose images lie 11.9 Å apart. There, at one mean-value k-point, away from Γ, VASP relaxed nine defect structures with PBEsol, and then, with r²SCAN, the best at each charge that the defect held. A relaxation stops, often at its first step in the second functional, once it is predicted to gain under 4 meV more in the first or 8 meV in the second, and that gain is counted. One that runs out of steps may have up to 50 meV left. The size correction (after Kumagai and Oba) uses a static permittivity taken as 10.6 to 19.3 by axis. In our DFT code's perturbation theory with r²SCAN a polar vibration is too near zero in frequency to fix the permittivity, and that vibration is taken as real and very soft. Of three sites it is on the one that is lowest at a charge of +2, by 0.66 and 1.82 eV in PBEsol. Its other charges were started only there, and on another site its levels may differ. Of the eleven sites that O has, only three were calculated.", "Aligned by the mean electrostatic potential, HSE06's valence-band top lies 0.52 eV below r²SCAN's, and its conduction-band bottom 0.23 eV above r²SCAN's, whose gap is 3.62 eV with the supercell's settings. These values leave out spin–orbit coupling, which narrows the ground state's gap by 0.22 eV. Unless it is said below, a deep level stays put while those edges move, so its depth changes by that edge's shift.", "The level (+2/0) takes more than one electron at once (negative U), and there the charge +1 lies 0.18 eV higher with its electron self-trapped (and its self-interaction taken out).", "At a charge of +2, its 2 nearest B (at first 1.44 Å away) move by 0.3 to 0.5 Å outwards. At a charge of 0, its 2 nearest B (at first 1.44 Å away) move about 0.2 Å inwards.", "These energies put the crystal 1 meV per atom above its competing phases of other formulas, which is within the functional's error, so it is taken as level with them, which narrows the chemical potentials' range or fixes them.", "The following capture's numbers are only for information, and aren't settled, since one of its two states is never stable. At a charge of +1 the defect can capture a hole from the valence-band top, which frees 3.24 eV. The atoms then move, by 9.0 amu^½ Å in mass-weighted distance, and give 1.17 eV to phonons, so the emission peaks at 2.07 eV. Of that relaxation, 0.29 eV is the correction for the cell's size, mostly for the ions' polarisation beyond it. The motion and its forces are only those within the cell. By the forces that set off that motion, the phonons' mean energy is 46 meV, and so the Huang–Rhys factor is 26. That makes the band 0.54 eV wide at half its height in the cold, and 0.65 eV at 300 K. The two states' parabolas cross 0.91 eV up, which is the classical barrier to capture without light. Any error in HSE06's gap passes into these energies. This capture is at the level (+2/+1), 3.24 eV above the valence-band top and 1.12 eV below the conduction-band bottom. That isn't among the levels above, since the state at a charge of +1 misses being stable by 0.18 eV where it comes nearest. In that state the electron traps itself. It is shared by two Pb, which close from 4.03 to 3.50 Å and hold 32% of its orbital each.", "No run was made at a negative charge, since the search stops where PBEsol shows no level of the defect's own for more electrons, so such a state isn't ruled out.", "With the Fermi level at the valence-band top, the formation energy is 0.43 eV at a charge of +1. By these runs that charge is never stable.", "O₂ is taken as no richer than at 1000 K and 1 bar, and all else is at 0 K. With the Fermi level less than 1.40 eV above the valence-band top its energy is below zero, so it would form until it had pushed the Fermi level back."]}, "run_times": {"this_property": ["Our DFT code, r²SCAN single point (37 atoms, 24 k-points): 6 s on 16 vCPUs (AMD EPYC).", "Our DFT code, HSE06 single point with band energies (37 atoms, 18 k-points, bands at 3 k-points): 3.5 min on 16 vCPUs (AMD EPYC).", "Our DFT code, r²SCAN single point with band energies (37 atoms, 48 k-points, bands at 4 k-points): 16 s on 16 vCPUs (AMD EPYC).", "Our DFT code, r²SCAN DFPT Γ-point phonons, permittivity and Born charges with their ground state (37 atoms, 24 k-points, further k-points of its own for the field's response): 2.1 min on 16 vCPUs (Intel Xeon).", "pydefect, finite-size charge corrections, 11 runs: 2 to 8 s each on 4 vCPUs, summing to 33 s.", "Its runs, timed or not, include those on the perfect crystal, and any on an element, but not those behind its hull of competing phases."]}}